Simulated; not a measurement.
{"formula": "MgCN2", "space_group": "P6_3/mmc", "property": "point defect", "of": {"defect": "Cu on Mg's site"}, "method": {"name": "r²SCAN supercell at one k-point, searched from several starting structures in PBEsol, corrected for its size, and set against HSE06's band edges", "program": "VASP 6.6.1, with our DFT code for the band edges and the permittivity, and pydefect 0.10.1 for the correction", "known_error": "Twenty-nine levels of Ti to Cu, nearly all in tetrahedral semiconductors, were 0.2 eV from measured ones on average, but both in gaps of over 3.5 eV were 0.8 too high; formation energies were 0.5 eV off for Schottky and Frenkel pairs, nearly all in halides, and a like calculation of neutral oxygen vacancies was 0.8 eV off."}, "notes": ["Charges from +3 to −3 were calculated, in a supercell of 72 atoms whose images lie 9.8 Å apart. There, at one mean-value k-point, away from Γ, VASP relaxed 18 defect structures with PBEsol, and then, with r²SCAN, the best at each charge that the defect held. A relaxation stops, often at its first step in the second functional, once it is predicted to gain under 4 meV more in the first or 8 meV in the second, and that gain is counted. One that runs out of steps may have up to 50 meV left. The size correction (after Kumagai and Oba) uses a static permittivity of 6.0 to 12.1 by axis.", "Where Cu has a partly filled d or f shell, its levels are less sure, since r²SCAN misplaces such a shell.", "N₂ is taken as no richer than at 1000 K and 1 bar, and all else is at 0 K.", "Each charge's spin was chosen at a k-point that splits degenerate levels, and in PBEsol unless another came close there, so a higher one may be the true one. Only the nearest neighbours are listed, so longer bonds may be left out. HSE06 often makes so wide a gap too narrow, by a few tenths of an eV or, in the widest, by over 2 eV, so levels may lie further from one edge or both than is given, and one just inside the true gap may be missed. The edges' error also passes into the formation energies of charged states, and of those with a shallow or localised carrier.", "The remaining notes are on the crystal's structure and ground state.", "The gap in r²SCAN is typically 20 to 30% too narrow, by our tests."], "caution": "Some of these results are doubtful; see the notes after them.", "values": {"host_band_gap_eV": 4.97, "stable_charges": [1, 0, -1], "transition_levels": [{"charges": "+1/0", "above_valence_band_eV": 0.76, "below_conduction_band_eV": 4.21}, {"charges": "0/-1", "above_valence_band_eV": 2.26, "below_conduction_band_eV": 2.71}], "formation_energy_with_fermi_level_at_valence_band_top_eV": {"+1": 2.84, "0": 3.6, "-1": 5.86}, "formation_energy_with_fermi_level_in_mid_gap_eV": 3.38, "growth_for_these_energies": {"favours_the_defect": "most", "chemical_potentials_from_elements_at_0_K_eV": {"Cu": 0.0, "Mg": -0.95}, "in_equilibrium_with": ["elemental C", "elemental Cu", "N₂ gas at 1000 K and 1 bar"]}, "unpaired_electrons": {"+1": 2, "0": 1, "-1": 0}, "capture_of_a_carrier": {"charge_before": 0, "captures": "electron", "zero_phonon_line_eV": 2.71, "relaxation_energy_eV": 0.79, "mean_phonon_energy_meV": 98, "huang_rhys_factor": 8.1, "classical_barrier_to_nonradiative_capture_eV": 1.16, "emission_peak_if_radiative_eV": 1.92, "emission_width_at_300_K_eV": 0.67}}, "structure": {"cell": {"a": 3.263, "c": 9.421}, "sites": [["Mg", "2a", 0, 0, 0], ["C", "2c", "1/3", "2/3", 0.25], ["N", "4f", "1/3", "2/3", 0.1202]], "relaxed_in": "r²SCAN", "starting_structure": "a calculated one from the Alexandria database"}, "ground_state": {"method": "r²SCAN", "program": "our DFT code", "energy_above_hull_meV_per_atom": 0, "magnetic_order": "none"}, "notes_on_the_results": {"notes": ["Aligned by the mean electrostatic potential, HSE06's valence-band top lies 0.53 eV below r²SCAN's, and its conduction-band bottom 0.26 eV above r²SCAN's, whose gap is 4.18 eV with the supercell's settings. Unless it is said below, a deep level stays put while those edges move, so its depth changes by that edge's shift.", "At a charge of −1, it has 6 N at 2.27 to 2.30 Å, where Mg had 6 N at 2.20 Å. At a charge of 0, with one unpaired electron and 62% of the atoms' spin on one Cu, it has 6 N at 2.09 to 2.42 Å, where Mg had 6 N at 2.20 Å. At a charge of +1, with two unpaired electrons and 40% of the atoms' spin on one Cu, it has 6 N at 2.12 Å, where Mg had 6 N at 2.20 Å.", "At a charge of 0 the defect can capture an electron from the conduction-band bottom, which frees 2.71 eV. The atoms then move, by 2.1 amu^½ Å in mass-weighted distance, and give 0.79 eV to phonons, so the emission peaks at 1.92 eV. Of that relaxation, 0.38 eV is the correction for the cell's size, mostly for the ions' polarisation beyond it. The motion and its forces are only those within the cell. By the forces that set off that motion, the phonons' mean energy is 98 meV, and so the Huang–Rhys factor is 8.1. That makes the band 0.66 eV wide at half its height in the cold, and 0.67 eV at 300 K. The two states' parabolas cross 1.2 eV up, which is the classical barrier to capture without light. Any error in HSE06's gap passes into these energies. Stiff modes rule the phonons' mean energy, so the Huang–Rhys factor is a lower bound. This isn't the light of a transition within Cu's own d or f shells, which wasn't calculated. The electron is taken from its band's edge, though by this method it first traps itself in this crystal, by 0.70 eV, which would lower the zero-phonon line by as much. In our tests in GaN, this method's emission peaks were 0.15 to 0.9 eV too low.", "These numbers aren't settled, and are only for information. With the Fermi level at the valence-band top, the formation energy came out at 3.81 eV at a charge of +3.", "Another form of this crystal is 1 meV per atom lower, so this one may be unstable to a distortion that this supercell can't hold."]}, "run_times": {"this_property": ["Our DFT code, r²SCAN single point (8 atoms, 147 k-points): 5 s on 4 vCPUs (AMD EPYC).", "Our DFT code, HSE06 single point (8 atoms, 72 k-points): 5 s on 16 vCPUs (Intel Xeon).", "Our DFT code, r²SCAN single point with band energies (8 atoms, 243 k-points, bands at 4 k-points): 3 s on 4 vCPUs (AMD EPYC).", "Our DFT code, r²SCAN DFPT Γ-point phonons, permittivity and Born charges with their ground state (8 atoms, 147 k-points, further k-points of its own for the field's response): 25 s on 4 vCPUs (AMD EPYC).", "pydefect, finite-size charge corrections, 22 runs: 2 to 3 s each on 4 vCPUs, summing to 56 s.", "Its runs, timed or not, include those on the perfect crystal, and any on an element, but not those behind its hull of competing phases."]}}